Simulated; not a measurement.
{"formula": "WIrPt", "space_group": "Imm2", "property": "Bader charges", "method": {"name": "r²SCAN, with Bader's analysis of the density", "program": "our DFT code", "known_error": "In our tests on over 100 crystals, our DFT code's and VASP's mean charges of an element differed by 0.01 e in the median, and by about 0.3 e at most, in perchlorates, where our DFT code's match a calculation with all the electrons."}, "notes": ["A Bader charge is not an oxidation state: in a salt it's usually smaller, and in an alloy it also counts how the atoms share the space.", "Our own script averages the atoms' charges, and gives any maximum of the density on a bond between two like atoms of a non-metal or metalloid to those atoms.", "Electrons between the atoms, as in an electride, count as an atom's unless the density has a maximum there.", "The values leave out spin–orbit coupling."], "values": {"mean_charges_e": {"W": 1.16, "Ir": -0.55, "Pt": -0.61}, "mean_basin_volumes_Å3": {"W": 12.7, "Ir": 16.0, "Pt": 16.1}}, "structure": {"cell": {"a": 2.757, "b": 3.887, "c": 8.366}, "sites": [["W", "2a", 0, 0, 0], ["Ir", "2a", 0, 0, 0.3443], ["Pt", "2a", 0, 0, 0.6704]], "relaxed_in": "r²SCAN", "starting_structure": "a calculated one from the Alexandria database"}, "ground_state": {"method": "r²SCAN", "program": "our DFT code", "energy_above_hull_meV_per_atom": 62, "magnetic_order": "none"}, "run_times": {"this_property": ["Our DFT code, r²SCAN single point with Bader charges (3 atoms, 4,608 k-points): 22 s on 4 vCPUs (AMD EPYC)."]}}